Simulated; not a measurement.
{"material": "amorphous SiO₂/largely crystalline HfO₂ with an oxide layer of 75% P and 25% La", "family": "dipole layers between amorphous silica and largely crystalline hafnia", "design": {"dopant": "La", "codopant": "P", "share": 75}, "added_cations_1e14_per_cm2": {"La": 1.81, "P": 5.44}, "method": "Learned potentials made this structure. NEP89 quenched the two films, and PET-MAD relaxed them, and then, with every mass set to 25 u, melted the middle of the stack at 5000 K, held it at 3200 K for 4.5 ps, cooled it to 1400 K in 9 ps and then to 100 K, and relaxed it. r²SCAN at 500 eV (PAW, Γ point, dipole correction) then relaxed it for up to 12 steps, towards 0.12 eV/Å. Atoms tagged 0 stayed where the potentials put them, and those tagged 2 moved as one body. The undoped stacks' and crystalline oxides' values were calculated beforehand in the DFT code, with the same PAW files. A threshold shift is the vacuum step of a blank, which is the same stack with a layer of HfO₂, less this stack's. In trials with P alone, no chain of bonds joined the silica to the hafnia in 3 of 16 cells. The shift of such a cell is that of two separate faces with the oxide between them, and not of a bonded gate stack.", "check_against_measurements": "This method missed its check: for six elements, differences between mean shifts were 0.32 V off, where 0.25 was allowed and predicting no change gives 0.44. That supports a large change's direction, and not its size. The other quantities are unchecked. No measured shift was compared for P.", "limits": "There is no silicon channel, gate metal or fixed charge, and the layer was put at the interface by hand. The potentials have no explicit long-range electrostatics. PET-MAD's energies favour large dipoles more than r²SCAN's do, so it probably exaggerates differences between layers. The slab's free faces can set its gap. The melt's height is fixed by an assumed volume for each oxide, which the added thickness mostly repeats.", "note": "This is one small glass. Its step scatters from glass to glass by 0.6 to 1.2 V, depending on the layer, so only the mean of many is a prediction. A state's shares are as the DFT code divides it among the atoms, and another division would give other shares.", "zero_of_the_shifts": "The blank only adds HfO₂ to HfO₂, which should shift nothing, yet its vacuum step lies 0.26 ± 0.05 V from that of the stack with no layer, for an unknown cause. So the zero of these shifts is unsure by about that much, and those from the blank were mostly more negative than the measured ones.", "threshold_shift_of_all_cells_V": {"mean": -0.51, "standard_error": 0.103, "cells": 127, "mean_from_the_stack_with_no_layer": -0.246}, "r2SCAN": {"vacuum_step_hafnia_less_silica_eV": -0.625, "slab_gap_eV": 4.083, "highest_filled_state_shares": {"Si": 0.0, "O": 0.95, "Hf": 0.04, "P": 0.0, "La": 0.01}, "lowest_empty_state_shares": {"Si": 0.32, "O": 0.64, "Hf": 0.0, "P": 0.0, "La": 0.03}, "threshold_shift_V": -1.35, "largest_force_left_eV_per_angstrom": 0.107, "dopants": {"La": {"effective_coordination_number": 4.42, "oxygen_bond_angstrom": 2.339, "share_of_its_oxygens_on_Si": 0.4, "share_of_its_oxygens_on_Hf": 0.5}, "P": {"effective_coordination_number": 3.91, "oxygen_bond_angstrom": 1.536, "share_of_its_oxygens_on_Si": 0.21, "share_of_its_oxygens_on_Hf": 0.67}}, "Si_O_Si_bridges": 43, "oxygens_on_one_Si": 10, "O_O_bonds": 0}, "structure_from_the_learned_potentials": {"cell_angstrom": [10.5, 10.5, 30.0], "elements": "Si Si O O O Si O Si Si O O Si O O Si O O O O O O Si O O Si Si Si Si O O O Si O O O O Si O Si O O O O O Si O O O Si O O Si O Si O O Si O O O Si O Si O O O O O Si O Si O O O O Hf O Hf O Hf O O Hf O Hf Hf O O Hf O O O Hf O Hf O Hf O O O Hf O Hf O Hf Hf O Hf O O O O O O O O O O O O Hf O O O O Hf Hf O O Hf O O O Hf Hf Hf O Hf O O Hf O O O O O P O P O O La O O P O P O O P P O O O O La O O O O", "tags": "01101100010001111011011010111101100111011111110010010011101000001100010021211111222212222112121221111122111221211121212122121212122221222111221111111111111111111111111111", "positions_angstrom": [[5.265, 9.789, 6.155], [7.404, 5.852, 9.161], [1.775, 7.57, 10.674], [4.364, 3.748, 6.56], [8.473, 5.33, 10.242], [5.97, 6.656, 11.631], [2.082, 4.79, 7.211], [4.171, 7.804, 8.169], [0.012, 1.104, 6.882], [5.386, 2.557, 13.014], [4.382, 6.175, 7.888], [0.307, 8.926, 5.891], [2.952, 1.602, 7.365], [3.547, 0.367, 14.989], [0.232, 8.141, 10.818], [7.661, 3.578, 13.424], [8.979, 5.757, 13.468], [5.263, 8.869, 7.533], [8.33, 2.792, 9.349], [0.288, 9.483, 11.739], [6.665, 4.502, 8.681], [3.23, 0.489, 11.483], [1.79, 2.934, 9.098], [0.81, 10.486, 5.994], [0.408, 9.202, 13.365], [8.231, 9.89, 6.128], [3.302, 8.056, 11.074], [8.776, 7.242, 12.79], [4.41, 6.672, 15.739], [8.697, 1.068, 18.677], [0.596, 0.721, 8.38], [6.107, 4.001, 13.343], [10.166, 3.726, 14.28], [3.448, 6.298, 5.52], [4.139, 8.991, 5.229], [9.963, 7.013, 11.694], [2.24, 0.938, 14.268], [7.152, 0.824, 12.201], [2.056, 1.378, 8.698], [4.429, 7.151, 11.859], [9.663, 8.32, 9.612], [6.272, 2.8, 10.816], [6.352, 6.744, 10.028], [6.298, 3.143, 17.358], [9.336, 3.987, 9.961], [1.76, 2.254, 15.099], [1.498, 8.148, 5.1], [10.365, 4.466, 8.687], [9.137, 4.127, 13.099], [6.758, 9.815, 5.469], [2.825, 8.132, 7.31], [6.66, 3.006, 9.26], [8.307, 6.558, 7.98], [2.994, 7.885, 5.703], [4.03, 8.269, 9.664], [2.656, 0.626, 9.975], [4.062, 5.11, 15.315], [8.932, 0.849, 6.519], [3.209, 9.434, 11.879], [9.318, 9.075, 5.202], [3.603, 5.219, 6.78], [0.397, 2.699, 6.772], [4.455, 2.186, 7.167], [5.073, 0.924, 6.33], [5.956, 5.148, 12.216], [9.713, 3.726, 11.583], [5.297, 2.321, 8.566], [10.45, 8.149, 7.309], [1.056, 3.74, 7.88], [7.219, 7.445, 12.377], [9.045, 8.014, 8.139], [8.076, 9.159, 7.561], [2.081, 5.621, 24.84], [5.228, 8.762, 16.99], [9.076, 5.621, 24.837], [9.349, 8.608, 19.282], [8.714, 6.921, 20.288], [3.874, 5.596, 20.736], [10.119, 7.173, 17.798], [7.212, 0.332, 20.55], [9.07, 2.812, 24.896], [2.075, 0.37, 24.846], [0.328, 1.662, 24.474], [0.331, 0.409, 22.891], [9.051, 3.074, 19.457], [9.083, 9.5, 23.377], [9.081, 0.372, 24.848], [0.327, 3.135, 23.088], [3.828, 6.911, 24.473], [5.084, 1.856, 21.104], [3.746, 9.633, 19.133], [5.578, 8.061, 24.9], [7.325, 5.655, 20.791], [5.574, 0.37, 24.833], [2.094, 8.358, 19.195], [7.336, 0.404, 22.89], [2.079, 4.248, 23.369], [9.085, 4.506, 21.234], [2.038, 4.848, 21.226], [2.139, 9.656, 21.301], [5.632, 2.808, 19.502], [5.584, 9.654, 21.212], [9.074, 4.246, 23.371], [7.314, 5.657, 22.891], [0.267, 5.78, 20.813], [3.771, 0.43, 20.75], [3.955, 2.138, 17.966], [5.571, 4.251, 23.373], [2.081, 2.813, 24.897], [7.313, 4.557, 18.979], [2.078, 8.063, 24.899], [9.092, 9.501, 17.383], [0.53, 7.665, 20.381], [5.572, 4.412, 21.138], [7.333, 8.381, 23.088], [10.336, 2.272, 20.541], [5.574, 5.619, 24.851], [7.457, 2.388, 20.408], [3.816, 0.402, 22.885], [2.275, 1.554, 20.333], [5.579, 9.492, 23.37], [5.571, 2.811, 24.897], [1.706, 6.146, 18.678], [3.83, 8.377, 23.08], [7.303, 9.068, 19.337], [3.823, 1.662, 24.467], [0.297, 2.99, 16.102], [3.826, 3.125, 23.072], [5.791, 6.893, 20.69], [7.328, 6.91, 24.475], [0.331, 8.381, 23.078], [0.333, 5.658, 22.886], [7.321, 3.131, 23.078], [0.631, 0.503, 20.731], [0.331, 6.915, 24.469], [2.08, 9.499, 23.371], [3.833, 5.654, 22.889], [5.408, 8.426, 19.473], [5.917, 0.808, 18.981], [3.661, 4.316, 16.695], [7.324, 1.664, 24.469], [9.084, 8.061, 24.9], [2.805, 7.976, 17.176], [8.8, 3.483, 17.315], [4.777, 6.784, 18.244], [0.839, 0.033, 14.153], [3.178, 3.447, 17.891], [2.834, 5.116, 14.327], [8.798, 0.479, 17.213], [5.396, 4.452, 14.703], [3.79, 4.156, 19.155], [0.9, 6.158, 14.4], [1.512, 8.08, 13.668], [10.194, 4.896, 18.967], [7.398, 4.224, 17.355], [4.797, 0.889, 11.285], [4.272, 7.557, 17.008], [7.312, 5.41, 16.51], [0.617, 9.806, 19.082], [0.384, 5.87, 17.944], [6.005, 1.652, 11.87], [7.563, 0.72, 16.376], [3.381, 7.434, 20.397], [9.424, 8.426, 13.735], [10.01, 1.236, 16.58], [5.233, 0.632, 16.574], [0.494, 5.169, 16.577], [9.116, 9.929, 21.021], [2.546, 1.318, 12.669], [1.687, 3.223, 17.775]]}, "structure_after_r2SCAN": {"cell_angstrom": [10.5, 10.5, 30.0], "elements": "Si Si O O O Si O Si Si O O Si O O Si O O O O O O Si O O Si Si Si Si O O O Si O O O O Si O Si O O O O O Si O O O Si O O Si O Si O O Si O O O Si O Si O O O O O Si O Si O O O O Hf O Hf O Hf O O Hf O Hf Hf O O Hf O O O Hf O Hf O Hf O O O Hf O Hf O Hf Hf O Hf O O O O O O O O O O O O Hf O O O O Hf Hf O O Hf O O O Hf Hf Hf O Hf O O Hf O O O O O P O P O O La O O P O P O O P P O O O O La O O O O", "tags": "01101100010001111011011010111101100111011111110010010011101000001100010021211111222212222112121221111122111221211121212122121212122221222111221111111111111111111111111111", "positions_angstrom": [[5.265, 9.789, 6.155], [7.418, 5.84, 9.163], [1.786, 7.474, 10.634], [4.364, 3.748, 6.56], [8.468, 5.265, 10.234], [5.979, 6.559, 11.622], [2.082, 4.79, 7.211], [4.171, 7.804, 8.169], [0.012, 1.104, 6.882], [5.356, 2.429, 12.882], [4.382, 6.175, 7.888], [0.307, 8.926, 5.891], [2.952, 1.602, 7.365], [3.603, 0.168, 14.81], [0.237, 8.031, 10.803], [7.652, 3.406, 13.276], [9.02, 5.553, 13.399], [5.263, 8.869, 7.533], [8.353, 2.774, 9.208], [0.286, 9.345, 11.746], [6.665, 4.502, 8.681], [3.236, 0.401, 11.423], [1.795, 2.933, 9.095], [0.81, 10.486, 5.994], [0.449, 9.005, 13.354], [8.231, 9.89, 6.128], [3.304, 7.97, 11.071], [8.805, 7.062, 12.783], [4.316, 6.417, 15.539], [8.688, 0.722, 18.495], [0.596, 0.721, 8.38], [6.106, 3.853, 13.219], [10.155, 3.449, 14.156], [3.448, 6.298, 5.52], [4.139, 8.991, 5.229], [9.969, 6.88, 11.646], [2.276, 0.769, 14.172], [7.082, 0.601, 12.217], [2.056, 1.378, 8.698], [4.441, 7.067, 11.842], [9.663, 8.274, 9.612], [6.412, 2.608, 10.763], [6.378, 6.735, 10.03], [6.279, 2.835, 17.142], [9.334, 3.935, 9.907], [1.802, 2.067, 15.013], [1.498, 8.148, 5.1], [10.365, 4.466, 8.687], [9.143, 3.93, 13.011], [6.758, 9.815, 5.469], [2.825, 8.132, 7.31], [6.687, 2.98, 9.217], [8.307, 6.558, 7.98], [2.994, 7.885, 5.703], [4.034, 8.239, 9.667], [2.641, 0.56, 9.929], [4.036, 4.835, 15.151], [8.932, 0.849, 6.519], [3.202, 9.356, 11.853], [9.318, 9.075, 5.202], [3.603, 5.219, 6.78], [0.397, 2.699, 6.772], [4.455, 2.186, 7.167], [5.073, 0.924, 6.33], [5.941, 5.011, 12.099], [9.734, 3.593, 11.485], [5.297, 2.321, 8.566], [10.45, 8.149, 7.309], [1.056, 3.74, 7.88], [7.238, 7.28, 12.412], [9.045, 8.014, 8.139], [8.076, 9.159, 7.561], [2.02, 5.263, 24.649], [5.171, 8.46, 16.814], [9.015, 5.262, 24.646], [9.288, 8.256, 19.087], [8.66, 6.565, 20.103], [3.824, 5.265, 20.551], [10.082, 6.845, 17.624], [7.156, -0.008, 20.358], [9.009, 2.453, 24.705], [2.014, 0.012, 24.655], [0.266, 1.304, 24.283], [0.27, 0.05, 22.7], [9.014, 2.728, 19.28], [9.022, 9.142, 23.186], [9.02, 0.014, 24.657], [0.266, 2.777, 22.897], [3.768, 6.552, 24.282], [5.046, 1.495, 20.882], [3.696, 9.294, 18.962], [5.517, 7.702, 24.709], [7.273, 5.306, 20.61], [5.513, 0.012, 24.642], [2.041, 8.028, 19.027], [7.275, 0.045, 22.699], [2.018, 3.89, 23.178], [9.028, 4.147, 21.041], [1.983, 4.512, 21.032], [2.071, 9.297, 21.107], [5.597, 2.48, 19.31], [5.525, 9.302, 21.012], [9.013, 3.888, 23.18], [7.253, 5.299, 22.699], [0.212, 5.434, 20.637], [3.702, 0.079, 20.574], [3.936, 1.838, 17.741], [5.51, 3.892, 23.182], [2.02, 2.454, 24.706], [7.279, 4.207, 18.796], [2.018, 7.704, 24.708], [9.082, 9.164, 17.181], [0.471, 7.311, 20.205], [5.523, 4.057, 20.952], [7.272, 8.023, 22.897], [10.303, 1.936, 20.354], [5.513, 5.26, 24.66], [7.422, 2.04, 20.222], [3.755, 0.043, 22.694], [2.215, 1.194, 20.132], [5.518, 9.134, 23.178], [5.51, 2.452, 24.706], [1.691, 5.833, 18.466], [3.768, 8.019, 22.889], [7.256, 8.72, 19.149], [3.762, 1.303, 24.275], [0.275, 2.703, 15.98], [3.764, 2.767, 22.881], [5.734, 6.524, 20.453], [7.267, 6.552, 24.284], [0.27, 8.023, 22.887], [0.272, 5.3, 22.694], [7.26, 2.772, 22.887], [0.566, 0.156, 20.545], [0.27, 6.556, 24.277], [2.019, 9.14, 23.18], [3.772, 5.296, 22.698], [5.361, 8.093, 19.277], [5.909, 0.476, 18.763], [3.61, 4.043, 16.516], [7.263, 1.306, 24.278], [9.022, 7.702, 24.709], [2.725, 7.713, 16.972], [8.784, 3.146, 17.13], [4.662, 6.47, 18.036], [0.9, -0.164, 14.115], [3.155, 3.142, 17.703], [2.856, 4.806, 14.103], [8.831, 0.15, 17.029], [5.432, 4.268, 14.6], [3.767, 3.837, 18.967], [0.965, 5.91, 14.248], [1.561, 7.87, 13.578], [10.174, 4.564, 18.772], [7.388, 3.903, 17.173], [4.796, 0.784, 11.151], [4.186, 7.284, 16.819], [7.346, 5.114, 16.359], [0.556, 9.453, 18.905], [0.359, 5.552, 17.769], [6.01, 1.487, 11.799], [7.628, 0.419, 16.155], [3.326, 7.096, 20.231], [9.482, 8.216, 13.74], [10.065, 0.913, 16.443], [5.306, 0.342, 16.372], [0.468, 4.874, 16.39], [9.058, 9.581, 20.836], [2.536, 1.235, 12.588], [1.661, 2.939, 17.63]]}, "run_times": ["melt and quench of 2 cells with the learned potential PET-MAD, 64 runs (170 atoms): 2,454 to 5,757 s each on 4 vCPUs (AMD EPYC, Intel Xeon).", "r²SCAN relaxation, 128 runs (170 atoms): 108 to 1,222 s each on 16 vCPUs (AMD EPYC, Intel Xeon).", "HSE06 single point, 4 runs (170 atoms): 408 to 921 s each on 16 vCPUs (AMD EPYC, Intel Xeon)."]}